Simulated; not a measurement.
{"property": "formation energy and charge levels of a defect in a 2D semiconductor or insulator", "host": "monolayer MoTe₂ (2H)", "formula": "MoTe2", "defect": "an adatom of N", "symbol": "N_ad", "series": ["Adatoms on monolayer MoTe₂, with what is put in changing", "Monolayers with N as an adatom, with the host changing"], "method": "Plane-wave PAW DFT in our DFT code, on a free-standing monolayer that repeats only in its plane, with no symmetry and no vibrations. r²SCAN+rVV10 made 121 rough relaxations in a cell of 36 sites at one k-point, from different sites, remade bonds, random moves and net spins, and from the lowest neutral shapes among 120 relaxations in the learned potential PET-MAD and in another. r²SCAN+rVV10 relaxed the lowest few at each charge in the main cell of 108 sites at Γ, and HSE06, which has no dispersion here, relaxed the lowest few of those, and each charge's shape at the next. r²SCAN+rVV10 also tried HSE06's lowest. rev-vdW-DF2 relaxed only r²SCAN+rVV10's lowest, or failing that HSE06's. Each of these three functionals has its own lattice, which is held. Forces were brought under 0.025 eV/Å. The charges from −2 to +2 were tried. The screened hybrid is a single point on HSE06's structure. It is r²SCAN with a share of exact exchange that follows the sheet's calculated screening, from 5% at short range to 100% at long range. Spin–orbit coupling is only in the values that name it, which are single points with any moment along the normal. Each listed charge's lowest state in the main cell was tested by our DFT code's search for lower electronic states. A charged cell is corrected to a lone defect by our own form of the dielectric-slab correction (after Komsa and others, Phys. Rev. X 4, 031044), with r²SCAN+rVV10's static polarisabilities and the far atoms' potentials.", "lab_check_and_known_error": "This kind missed its lab check for levels, sites and ionisation energies, and passed it for the type of doping. The levels were measured by tunnelling in Mo and W dichalcogenides on substrates, while these sheets are free, and are themselves uncertain by 0.1 to 0.35 eV. With spin–orbit shifts added, HSE06's one-electron levels missed 21 measured depths by 0.30 eV on average (14% of the gap, against a mark of 10%), mostly by being shallower, and ordered 87% of clearly different pairs rightly. Its charge transition levels missed 12 by 0.29 eV (15%), the screened hybrid's by 0.27 (14%), and both ordered only 55% rightly. HSE06 had the measured type of doping in 24 of 26 cases, and the site, shape or spin in 10 of 14, some of them measured on thicker crystals, and two hosts' ionisation energies missed by 3% on average. Before doubtful measurements were set aside those were 25 of 29, 10 of 15 and, for three hosts, 6%. No formation energy was checked against a measurement. In r²SCAN+rVV10, and mostly in Mo and W dichalcogenides, a cell about twice as large moved formation energies and levels by 0.02 eV on average (under 1% of the mean energy or gap), though a shallow carrier's can move by 0.2. In that functional VASP repeated 49 formation energies to 0.02 eV on average (0.7% of their mean size), and 99 levels to under 0.01 eV (0.3% of the gap). In 59 cases from across this kind, a search with three times the starts found an HSE06 state that was over 0.1 eV lower (4% of a typical gap) at 10 of 195 charges, by up to 0.85 eV, though at none in a Mo or W dichalcogenide.", "definitions": "A defect counts as named while its guests stay near their sites and no other atom leaves its own by most of a bond. Other defects of the same atoms, such as swaps, weren't searched in full. Charge transition levels are thermodynamic, between the lowest shapes and spins found at each charge, and include the weakly screened energy of charging a sheet in vacuum. Of the band gaps, only the screened hybrid's and G₀W₀'s have that energy too, so a level just beyond another method's edge (a negative depth) can be inside a free sheet's gap. The screened hybrid's depths can be a few tenths of an eV too large, as its gap is mostly wider than G₀W₀'s and lacks spin–orbit coupling. A substrate or a dielectric would narrow the gap, and make donors and acceptors shallower. A carrier spreads over the cell if its mean weight on the outer half of the atoms is over 60% of that on all. A charge that is only such a carrier isn't counted, and a method that doesn't hold a charge has no value for its levels. A defect that is positive at mid-gap acts as a donor, and one that is negative as an acceptor, while a neutral one may still be a deep trap. There two charges are given where a level lies within 0.1 eV, and a neutral defect's spread carrier counts as given up. The screening length is 2π times the in-plane polarisability. One-electron levels are Kohn–Sham eigenvalues above that method's valence band, aligned by the far atoms with no charge correction. They're among the ten bands on either side of the last filled one, less those that spread over the cell. Without spin or spin–orbit coupling each holds two electrons. HSE06's solid reservoirs have r²SCAN+rVV10's cells, which are scaled to its own minimum unless they hold layers, chains or molecules. In a limit that is rich in one of the host's elements, the monolayer sets the other's, and no further compound is considered. A method in which the monolayer is unstable against its elements has no such limits. Heights count from the bent sheet, and nearest atoms are in Å from the defect's middle, with z along the normal. Moments are Hirshfeld's. A small v is a vacancy.", "notes": ["In HSE06 and r²SCAN+rVV10 neutral N_ad is metastable, since the same atoms are lower as another defect, which is described at the end. No barrier between them was calculated, and no other neutral value is of that form.", "N_ad(0) is counted, in r²SCAN+rVV10 and the runs that start from it, with another shape. There: One N lies 0.18 Å beyond the sheet's outer plane of atoms, bridging two atoms, with 3 Te at 2.00 and 2.48 (×2) Å and 1 Mo at 2.13 Å. Of the host's atoms, these have drawn apart: Mo–Te from 2.72 to 3.48 Å.", "In HSE06 the level to the charge -2 lies well inside the conduction band, and isn't listed."], "host_values": {"lattice_constants_Å": {"HSE06": [3.512], "r²SCAN+rVV10": [3.54], "rev-vdW-DF2": [3.538]}, "bonds_in_HSE06_Å": {"Mo–Te": [2.7]}, "band_gap_eV": {"HSE06": 1.57, "screened hybrid": 1.9, "r²SCAN+rVV10": 1.17, "rev-vdW-DF2": 1.11, "r²SCAN+rVV10 with spin–orbit coupling": 1.04, "G₀W₀ from r²SCAN, on HSE06's structure": 1.67}, "valence_band_from_the_vacuum_eV": {"HSE06": -5.22, "screened hybrid": -5.4, "r²SCAN+rVV10": -5.08, "rev-vdW-DF2": -5.08, "r²SCAN+rVV10 with spin–orbit coupling": -4.95}, "static_screening_length_in_r²SCAN+rVV10_Å": 67.6, "carriers_trapped_by_the_perfect_sheet": {"about": "In the same cells and methods, the sheet with no defect was searched for a pair of holes or of electrons that traps itself, from joined atoms and broken bonds, and in HSE06 for a single carrier, from a few distortions. A positive depth means that they are lower trapped than in the band, and a negative one that the state is metastable. No barrier to trapping was calculated, and none of this was checked against a measurement.", "states": [{"carriers": "an electron", "structure_in_HSE06": "No bond is made or broken. The largest moment is 0.78 μB, on Mo.", "transition": "(0/-1)", "below_the_conduction_band_eV": {"HSE06": -0.06, "screened hybrid": 0.02}}, {"carriers": "two electrons", "structure_in_HSE06": "No bond is made or broken. The largest moment is 0.80 μB, on Mo.", "transition": "(0/-2)", "below_the_conduction_band_eV": {"HSE06": -0.33, "screened hybrid": -0.24}}]}, "formation_energy_eV_per_formula_unit": {"HSE06": -1.0, "r²SCAN+rVV10": -0.66, "rev-vdW-DF2": -0.53}}, "formation_energy_when_neutral_eV": {"caution": "Some of these results are doubtful; see the notes after them.", "from N₂ gas": {"HSE06": 4.27, "r²SCAN+rVV10": 3.94, "rev-vdW-DF2": 3.75}, "notes_on_the_results": {"caution": ["At the charge 0, r²SCAN+rVV10 has another shape or spin than HSE06, and rev-vdW-DF2 starts from that. At the charge 0 the same atoms were 2.1 eV lower as another defect, in HSE06, which isn't counted."]}}, "energy_released_as_the_free_neutral_atom_joins_the_sheet_eV": {"HSE06": 0.63, "r²SCAN+rVV10": 0.85, "rev-vdW-DF2": 1.41}, "charge_with_the_Fermi_level_at_mid_gap": {"HSE06": "0", "screened hybrid": "0", "r²SCAN+rVV10": "0", "rev-vdW-DF2": "0"}, "charges_stable_within_the_gap": {"HSE06": [1, 0, -1], "screened hybrid": [1, 0, -1]}, "charge_transition_levels": [{"transition": "(+2/+1)", "caution": "Some of these results are doubtful; see the notes after them.", "from_the_vacuum_eV": {"HSE06": -5.48, "screened hybrid": -5.43, "r²SCAN+rVV10": -5.46, "rev-vdW-DF2": -5.37, "r²SCAN+rVV10 with spin–orbit coupling": -5.43}, "above_the_valence_band_eV": {"HSE06": -0.26, "screened hybrid": -0.03, "r²SCAN+rVV10": -0.38, "rev-vdW-DF2": -0.29, "r²SCAN+rVV10 with spin–orbit coupling": -0.49}, "below_the_conduction_band_eV": {"HSE06": 1.83, "screened hybrid": 1.93, "r²SCAN+rVV10": 1.55, "rev-vdW-DF2": 1.39, "r²SCAN+rVV10 with spin–orbit coupling": 1.53}, "notes_on_the_results": {"caution": ["At the charge +1 the same atoms were 2.0 eV lower as another defect, in r²SCAN+rVV10's rough search, which isn't counted."]}}, {"transition": "(+1/0)", "caution": "Some of these results are doubtful; see the notes after them.", "from_the_vacuum_eV": {"HSE06": -4.64, "screened hybrid": -4.64, "r²SCAN+rVV10": -4.78, "rev-vdW-DF2": -4.95, "r²SCAN+rVV10 with spin–orbit coupling": -4.76}, "above_the_valence_band_eV": {"HSE06": 0.57, "screened hybrid": 0.76, "r²SCAN+rVV10": 0.3, "rev-vdW-DF2": 0.13, "r²SCAN+rVV10 with spin–orbit coupling": 0.19}, "below_the_conduction_band_eV": {"HSE06": 1.0, "screened hybrid": 1.14, "r²SCAN+rVV10": 0.87, "rev-vdW-DF2": 0.98, "r²SCAN+rVV10 with spin–orbit coupling": 0.85}, "notes_on_the_results": {"caution": ["At the charge 0, r²SCAN+rVV10 has another shape or spin than HSE06, and rev-vdW-DF2 starts from that. At the charge +1 the same atoms were 2.0 eV lower as another defect, in r²SCAN+rVV10's rough search, which isn't counted. At the charge 0 the same atoms were 2.1 eV lower as another defect, in HSE06, which isn't counted."]}}, {"transition": "(0/-1)", "caution": "Some of these results are doubtful; see the notes after them.", "from_the_vacuum_eV": {"HSE06": -3.96, "screened hybrid": -4.03, "r²SCAN+rVV10": -4.12, "rev-vdW-DF2": -4.19, "r²SCAN+rVV10 with spin–orbit coupling": -4.1}, "above_the_valence_band_eV": {"HSE06": 1.26, "screened hybrid": 1.37, "r²SCAN+rVV10": 0.96, "rev-vdW-DF2": 0.89, "r²SCAN+rVV10 with spin–orbit coupling": 0.84}, "below_the_conduction_band_eV": {"HSE06": 0.31, "screened hybrid": 0.53, "r²SCAN+rVV10": 0.22, "rev-vdW-DF2": 0.22, "r²SCAN+rVV10 with spin–orbit coupling": 0.19}, "notes_on_the_results": {"caution": ["At the charge 0, r²SCAN+rVV10 has another shape or spin than HSE06, and rev-vdW-DF2 starts from that. At the charge 0 the same atoms were 2.1 eV lower as another defect, in HSE06, which isn't counted."]}}], "agreement_of_the_methods": "HSE06, r²SCAN+rVV10 and rev-vdW-DF2 agree on the sign of the formation energy from the elements, and span 0.52 eV, or 12% of the largest. HSE06, screened hybrid, r²SCAN+rVV10 and rev-vdW-DF2 agree on its charge at mid-gap. From the vacuum, the 4 functionals' (+2/+1) levels span 0.11 eV, or 7% of HSE06's gap. From the vacuum, the 4 functionals' (+1/0) levels span 0.31 eV, or 20% of HSE06's gap. From the vacuum, the 4 functionals' (0/-1) levels span 0.23 eV, or 15% of HSE06's gap.", "states": [{"charge": 2, "method": "HSE06", "net_spin_μB": 1, "structure": "One N lies 0.09 Å beyond the sheet's outer plane of atoms, in line with a site of Mo along the normal, with 1 Mo at 2.05 Å and 3 Te at 2.13 (×2) and 2.17 Å.", "largest_moments_μB": ["Mo 0.81", "Mo 0.05"], "Bader_charges_e": ["N -1.35"], "one_electron_levels_in_the_gap_eV": {"HSE06": ["0.04: up, filled, 63% on Mo, 34% on Te", "0.85: up, empty, 64% on Mo, 29% on Te, 7% on N", "1.34: up, empty, 47% on Mo, 47% on Te, 7% on N", "1.57: up, empty, 58% on Mo, 40% on Te", "1.08: down, empty, 62% on Mo, 31% on Te, 7% on N", "1.26: down, empty, 62% on Mo, 33% on Te, 5% on N", "1.33: down, empty, 48% on Mo, 46% on Te, 6% on N"], "r²SCAN+rVV10 with spin–orbit coupling": ["0.08: filled", "0.37: empty", "0.57: empty", "0.74: empty", "0.81 (×2): empty"]}, "charge_correction_eV": 2.58, "nearest_atoms": ["N 0.00 0.00 1.87", "Mo -0.01 -0.01 -0.17", "Te -0.04 2.13 1.93", "Te 1.82 -1.11 1.92", "Te -1.87 -1.09 1.85", "Mo 1.70 2.97 0.02", "Mo 3.43 -0.01 0.01", "Mo -1.79 2.94 0.01", "Mo 1.66 -3.04 0.01", "Mo -3.54 0.03 0.01", "Mo -1.74 -3.09 0.00", "Te 3.48 2.01 1.81", "Te -3.58 2.02 1.82", "Te -0.04 -4.11 1.82"]}, {"charge": 1, "method": "HSE06", "net_spin_μB": 2, "structure": "One N lies 0.02 Å beyond the sheet's outer plane of atoms, in line with a site of Mo along the normal, with 1 Mo at 2.08 Å and 3 Te at 2.13 Å.", "largest_moments_μB": ["Mo 1.45", "N 0.09", "Mo 0.06", "Mo 0.06", "Mo 0.06", "Mo 0.06", "Mo 0.06"], "Bader_charges_e": ["N -1.39"], "one_electron_levels_in_the_gap_eV": {"HSE06": ["0.18 (×2): up, filled, 63% on Mo, 33% on Te", "1.50: up, empty, 54% on Mo, 41% on Te, 5% on N", "1.44 (×2): down, empty, 61% on Mo, 34% on Te, 5% on N", "1.49: down, empty, 57% on Mo, 38% on Te, 5% on N"], "r²SCAN+rVV10 with spin–orbit coupling": ["0.19 (×2): filled", "0.90 (×2): empty", "0.95 (×2): empty"]}, "charge_correction_eV": 0.65, "nearest_atoms": ["N 0.00 0.00 1.78", "Mo 0.00 0.00 -0.30", "Te 1.84 -1.06 1.87", "Te -1.84 -1.06 1.87", "Te 0.00 2.13 1.87", "Mo 1.73 -3.03 -0.01", "Mo 3.49 0.02 -0.01", "Mo -1.74 -3.04 -0.01", "Mo -3.50 0.02 -0.01", "Mo -1.76 3.02 -0.02", "Mo 1.76 3.02 -0.02", "Te 3.52 2.04 1.78", "Te 0.00 -4.07 1.78", "Te -3.52 2.04 1.78"], "next_states_found": [{"higher_by_eV": {"HSE06": 0.21}, "net_spin_μB": 0, "structure": "One N lies 0.29 Å beyond the sheet's outer plane of atoms, with 1 Mo at 2.05 Å and 2 Te at 2.06 Å."}]}, {"charge": 0, "method": "HSE06", "net_spin_μB": 1, "structure": "One N lies 0.24 Å beyond the sheet's outer plane of atoms, with 2 Te at 2.04 Å and 1 Mo at 2.09 Å.", "largest_moments_μB": ["Mo 0.92"], "Bader_charges_e": ["N -1.37"], "one_electron_levels_in_the_gap_eV": {"HSE06": ["0.23: up, filled, 65% on Mo, 30% on Te", "0.31: up, filled, 55% on Mo, 32% on Te, 13% on N", "0.38: down, filled, 56% on Mo, 32% on Te, 12% on N"], "r²SCAN+rVV10 with spin–orbit coupling": ["0.09: filled", "0.70: empty"]}, "nearest_atoms": ["N 0.00 0.00 2.08", "Te -1.84 -0.88 2.03", "Te 1.84 -0.87 2.03", "Mo 0.01 0.40 0.03", "Te 0.01 2.57 1.68", "Te 0.00 -3.79 1.83", "Mo -1.74 -2.77 0.05", "Mo 1.74 -2.77 0.05", "Mo -3.43 0.35 0.10", "Mo 3.44 0.35 0.10"], "next_states_found": [{"higher_by_eV": {"HSE06": 0.12}, "net_spin_μB": 1, "structure": "One N lies 0.17 Å beyond the sheet's outer plane of atoms, bridging two atoms, with 3 Te at 1.99 and 2.44 (×2) Å and 1 Mo at 2.12 Å. Of the host's atoms, these have drawn apart: Mo–Te from 2.70 to 3.46 Å."}]}, {"charge": -1, "method": "HSE06", "net_spin_μB": 0, "structure": "One N lies 0.13 Å beyond the sheet's outer plane of atoms, bridging two atoms, with 3 Te at 1.99 and 2.37 (×2) Å and 1 Mo at 2.14 Å. Of the host's atoms, these have drawn apart: Mo–Te from 2.70 to 3.48 Å.", "Bader_charges_e": ["N -1.29"], "one_electron_levels_in_the_gap_eV": {"HSE06": ["0.15: filled, 53% on Mo, 34% on Te, 13% on N", "0.58: filled, 54% on Mo, 28% on Te, 18% on N"], "r²SCAN+rVV10 with spin–orbit coupling": ["0.13 (×2): filled", "0.49 (×2): filled"]}, "charge_correction_eV": 0.65, "nearest_atoms": ["N 0.00 0.00 1.99", "Te -1.72 -0.99 2.05", "Mo 0.73 0.42 0.02", "Te 2.24 -0.75 1.86", "Te 0.47 2.32 1.86", "Te -1.28 -0.74 -1.42", "Mo -3.27 0.26 0.12", "Mo -1.41 -2.97 0.12", "Te 0.40 -3.83 1.89", "Te -3.12 2.26 1.89", "Mo 2.07 -2.76 0.07", "Mo -1.36 3.18 0.07"], "next_states_found": [{"higher_by_eV": {"HSE06": 0.34}, "net_spin_μB": 0, "structure": "One N lies 0.34 Å beyond the sheet's outer plane of atoms, with 2 Te at 2.02 Å and 1 Mo at 2.16 Å."}]}], "lowest_neutral_shapes_of_the_search": [{"method": "r²SCAN+rVV10, roughly, in the small cell", "above_the_lowest_eV": 0.0, "net_spin_μB": 1, "structure": "One N lies 0.14 Å beyond the sheet's outer plane of atoms, bridging two atoms, with 3 Te at 1.99 and 2.47 (×2) Å and 1 Mo at 2.12 Å. Of the host's atoms, these have drawn apart: Mo–Te from 2.72 to 3.49 Å."}, {"method": "r²SCAN+rVV10, roughly, in the small cell", "above_the_lowest_eV": 0.05, "net_spin_μB": 1, "structure": "One N lies 0.27 Å beyond the sheet's outer plane of atoms, in a hollow, with 2 Te at 2.05 and 2.07 Å and 1 Mo at 2.12 Å."}, {"method": "r²SCAN+rVV10, roughly, in the small cell", "above_the_lowest_eV": 0.35, "net_spin_μB": 1, "structure": "One N lies 1.77 Å beyond the sheet's outer plane of atoms, in line with a site of Te along the normal, with 1 Te at 1.93 Å."}, {"method": "r²SCAN+rVV10, roughly, in the small cell", "above_the_lowest_eV": 0.54, "net_spin_μB": 1, "structure": "One N lies 1.33 Å beyond the sheet's outer plane of atoms, bridging two atoms, with 2 Te at 2.04 and 2.10 Å."}], "the_same_neutral_atoms_as_another_defect": {"lower_by_eV": {"HSE06": 2.08, "r²SCAN+rVV10": 2.18}, "method": "HSE06", "net_spin_μB": 1, "structure": "One Te lies 1.22 Å outwards and 0.08 Å sideways from a site of Te, with 1 N at 2.04 Å and 1 Mo at 3.48 Å. From it, that site's other neighbours are 2 Mo at 3.61 Å. One N lies 0.82 Å inwards and 0.06 Å sideways from a site of Te, with 1 Te at 2.04 Å and 3 Mo at 2.10 (×2) and 2.12 Å."}, "run_times": ["r²SCAN+rVV10 single point in our DFT code (36 atoms): 14 s on 4 vCPUs (AMD EPYC).", "r²SCAN+rVV10 rough relaxations of the search, up to eight in turn, in our DFT code, 25 runs (37 atoms): 31 to 6,039 s each on 4 vCPUs (AMD EPYC, Intel Xeon).", "relaxations with a learned potential, and not DFT (37 atoms): 11 s on one shared H100.", "relaxations with the learned potential PET-MAD, and not DFT (37 atoms): 100 s on 16 vCPUs (AMD EPYC).", "r²SCAN+rVV10 single point in our DFT code, 7 runs (108 to 109 atoms): 46 to 249 s each on 16 vCPUs (AMD EPYC).", "r²SCAN+rVV10 relaxation in our DFT code, 12 runs (109 atoms): 126 to 519 s each on 16 vCPUs (AMD EPYC).", "HSE06 single point in our DFT code (108 atoms): 408 s on 16 vCPUs (AMD EPYC).", "HSE06 relaxation in our DFT code, 10 runs (109 atoms): 18 to 68 s each on one H200.", "HSE06 relaxation in our DFT code, 4 runs (109 atoms): 1,476 to 7,089 s each on 16 vCPUs (AMD EPYC, Intel Xeon).", "r²SCAN+rVV10 search for a lower electronic state in our DFT code, 7 runs (109 atoms): 504 to 1,255 s each on 16 vCPUs (AMD EPYC, Intel Xeon).", "HSE06 search for a lower electronic state in our DFT code, 4 runs (109 atoms): 79 to 104 s each on one H200.", "screened hybrid single point in our DFT code (108 atoms): 43 s on one H200.", "screened hybrid single point with a search for a lower electronic state in our DFT code, 4 runs (109 atoms): 65 to 192 s each on one H200.", "rev-vdW-DF2 single point in our DFT code (108 atoms): 52 s on 16 vCPUs (AMD EPYC).", "rev-vdW-DF2 relaxation with a search for a lower electronic state in our DFT code, 5 runs (109 atoms): 161 to 630 s each on 16 vCPUs (AMD EPYC).", "r²SCAN+rVV10 spin–orbit single point in our DFT code (108 atoms): 17 s on one H100.", "r²SCAN+rVV10 spin–orbit single point with a search for a lower electronic state in our DFT code, 4 runs (109 atoms): 27 to 64 s each on one H200.", "HSE06 search for a lower electronic state in our DFT code, 3 runs (109 atoms): 72 to 129 s each on one H100.", "r²SCAN+rVV10 search for a lower electronic state in our DFT code, in which at least one calculation stopped for want of memory (109 atoms): 927 s on 16 vCPUs (Intel Xeon).", "r²SCAN+rVV10 search for a lower electronic state in our DFT code (109 atoms): 31 s on one H100.", "screened hybrid single point with a search for a lower electronic state in our DFT code (109 atoms): 243 s on one H100.", "r²SCAN+rVV10 spin–orbit single point with a search for a lower electronic state in our DFT code (109 atoms): 80 s on one H100."]}